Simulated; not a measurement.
{"formula": "Y3InS", "space_group": "Pnma", "property": "Bader charges", "method": {"name": "r²SCAN+rVV10, with Bader's analysis of the density", "program": "our DFT code", "known_error": "In our tests on over 100 crystals, our DFT code's and VASP's mean charges of an element differed by 0.01 e in the median, and by about 0.3 e at most, in perchlorates, where our DFT code's match a calculation with all the electrons."}, "notes": ["Sites are numbered by element in the order of the structure's list, and are given only where an element's atoms differ by 0.05 e or more.", "A Bader charge is not an oxidation state: in a salt it's usually smaller, and in an alloy it also counts how the atoms share the space.", "Our own script averages the atoms' charges, and gives any maximum of the density on a bond between two like atoms of a non-metal or metalloid to those atoms.", "Electrons between the atoms, as in an electride, count as an atom's unless the density has a maximum there."], "caution": "The crystal's structure or ground state is in some doubt; see the notes after the results.", "values": {"mean_charges_e": {"Y": 1.35, "In": -2.22, "S": -1.84}, "charges_of_unlike_sites_e": {"Y1": 1.29, "Y2": 1.39, "Y3": 1.38}, "mean_basin_volumes_Å3": {"Y": 19.9, "In": 43.5, "S": 26.6}}, "structure": {"cell": {"a": 9.012, "b": 3.913, "c": 14.72}, "sites": [["Y", "4c", 0.0298, 0.25, 0.1118], ["Y", "4c", 0.1641, 0.25, 0.5089], ["Y", "4c", 0.2936, 0.25, 0.7843], ["In", "4c", 0.4299, 0.25, 0.172], ["S", "4c", 0.1576, 0.25, 0.9454]], "relaxed_in": "r²SCAN+rVV10", "starting_structure": "a calculated one from the Alexandria database"}, "ground_state": {"method": "r²SCAN+rVV10", "program": "our DFT code", "energy_above_hull_meV_per_atom": 12, "magnetic_order": "ferromagnetic", "kind_of_order_is_decided_in_this_method": false}, "notes_on_the_results": {"notes": ["The remaining notes are on the crystal's structure and ground state.", "The crystal lies 12 meV per atom above another structure of this formula, one built by analogy with a form of Zr₃InS, in space group Cmcm.", "The magnetic order is undecided, since a rougher run with opposed spins, which are slight within the atomic spheres, ended near or below parallel spins and wasn't followed up. DFT often gives a metal weak moments that the real one lacks, so this one's may not be real."]}, "run_times": {"this_property": ["Our DFT code, r²SCAN+rVV10 single point with Bader charges (20 atoms, 168 k-points, spin-polarised): 2.1 min on 16 vCPUs (Intel Xeon)."]}}